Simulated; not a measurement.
{"title": "Diffusion of Zn through RuAl, by Ru vacancies", "series": ["Guests in RuAl, on the Ru site", "Zn in intermetallic compounds, on a host atom's site"], "method": "Plane-wave PAW DFT in our DFT code, in a neutral periodic cell of the ideal crystal, of fixed size, at 0 K, with no zero-point energy or spin–orbit coupling. The learned potential PET-MAD-S 1.6 proposed starting structures, and gives none of the values. r²SCAN relaxed them with quicker settings: a 2×2×2 k-mesh, a smearing of 0.2 eV, coarser grids, larger cores for a host's late metals, and plane waves that fade out around 390 eV. r²SCAN's energies are single points at those structures, on a 5×5×5 mesh (interpolated from a coarser one) with that cutoff at 450 eV and a search for lower electronic and magnetic states, and are extrapolated from a smearing of 0.1 eV to none. PBEsol, RPBE and optB86b-vdW gave single points on the coarse mesh, with spin only where r²SCAN has moments and with those structures stretched to each one's own lattice, and take r²SCAN's correction for the mesh.", "search": "The potential found 8 forms and tried 44 paths between them. r²SCAN then made 9 relaxations, screened the saddles that could matter by single points, and made 2 climbing-image elastic bands, from bent starts. No saddle's vibrations were calculated. The search allows one vacancy, within 5.4 Å of the guest, and at most one host atom on a wrong site, so it leaves out clusters of vacancies. This is diffusion through the perfect lattice, while in a real film grain boundaries are often much faster.", "definitions": "The migration barrier is the highest saddle of the lowest path found on which the guest can travel without end, over the defect's lowest form. The pair has to travel as a whole, so the vacancy must also get round the guest, or leave it and come back. A binding energy is positive where the two attract. The activation energies are the highest saddle over the lone guest on its site, with and without the cost of making the vacancy, and hold at low temperature while few guests are paired. But where a vacancy costs less than the binding energy, most guests on these sites are paired in equilibrium, so the one with equilibrium vacancies counts from the pair, and equals the migration barrier. Clusters aren't allowed for. A guest that prefers another sort of site has to pay that difference too. A removed host atom goes to a reservoir at either of two limits. Each is where the host meets that pure element (hexagonal close-packed Ru; face-centred cubic Al) or, if that comes first, where the other element's vacancies cost nothing. Each method has its own limits, which are named as in r²SCAN. These are outer bounds, which ignore antisites, the host's other compounds and any that the guest would form. A relaxation volume is by how much the defect would swell a free crystal, and directions are on the conventional cell's three axes.", "known_errors": "Against measurements, the main method's activation energies with equilibrium vacancies, taken at a pure element's chemical potential or midway between the two and not at these records' narrower limits, were 51% off on average (2.25 eV, and at worst 101% too high, for Mo in MoSi₂) for 10 cases in TiC, ZrC, NbC, NiAl, MoSi₂, TiSi₂, CoSi₂ and TiN, and 9 were too high. That misses our mark for the values. The other functionals erred alike. The cell's size and the search's limits explain a part. The rest, which wasn't tested, is probably that real samples are off stoichiometry, and diffuse by clusters of defects or along boundaries. So diffusion in a real film may be many decades faster. The barrier wasn't checked apart from the other terms. In tests, a final mesh 1.6 times as dense moved 9 barriers by 0.01 eV on average (0.4% of their size, and 0.03 eV at most), and 21 vacancies' formation energies by 0.03 eV on average (1.4% of their size, and 0.13 eV at most). Cells of twice the size moved 14 barriers by 0.09 eV on average (3.0% of their size, and 0.39 eV at most), and 12 vacancies' formation energies by 0.07 eV on average (2.3% of their size, and 0.29 eV at most). VASP in our DFT code's place moved 7 barriers by 0.01 eV on average (0.3% of their size, and 0.02 eV at most), and 4 vacancies' formation energies by 0.01 eV on average (0.3% of their size, and 0.02 eV at most). The search can miss a lower path or form. Of 53 routes that a test searched again, twice as hard and with other potentials, 4 ended with a saddle or a resting form over 0.1 eV lower, and 2 with one that much higher, by up to 23% of the barrier. Binding energies are less sure in proportion. The denser mesh moved 7 of them by 0.03 eV on average (9% of their size, and 0.06 eV at most), and the larger cells moved 10 by 0.04 eV (10%, and 0.14 eV at most).", "doubts": ["Some of these results are doubtful; see the notes after them."], "host": {"name": "RuAl", "structure": "CsCl type", "space_group": "Pm-3m (221)", "r²SCAN lattice constants, Å": [2.983, 2.983, 2.983], "r²SCAN bulk modulus, GPa": 220, "supercell": "108 sites, at least 12.66 Å from their images", "formation energy, eV per atom": {"r²SCAN": -0.71, "PBEsol": -0.63, "RPBE": -0.63, "optB86b-vdW": -0.63}, "r²SCAN mean Bader charges, e": {"Ru": -2.12, "Al": 2.12}, "r²SCAN chemical potentials, in eV from the pure elements'": {"Ru-rich": {"Ru": 0.0, "Al": -1.42}, "Al-rich": {"Ru": -1.42, "Al": 0.0}}}, "values": {"migration barrier, eV": {"r²SCAN": 2.4, "PBEsol": 2.52, "RPBE": 2.25, "optB86b-vdW": 2.34}, "vacancy's formation energy, eV": {"against pure Ru": {"r²SCAN": 1.78, "PBEsol": 1.76, "RPBE": 1.62, "optB86b-vdW": 1.69}, "Ru-rich": {"r²SCAN": 1.78, "PBEsol": 1.76, "RPBE": 1.62, "optB86b-vdW": 1.69}, "Al-rich": {"r²SCAN": 0.35, "PBEsol": 0.51, "RPBE": 0.35, "optB86b-vdW": 0.44}}, "activation energy with equilibrium vacancies, eV": {"Ru-rich": {"r²SCAN": 3.91, "PBEsol": 4.04, "RPBE": 3.63, "optB86b-vdW": 3.8}, "Al-rich": {"r²SCAN": 2.48, "PBEsol": 2.78, "RPBE": 2.36, "optB86b-vdW": 2.54}}, "binding energy of the lowest pair, eV": {"r²SCAN": 0.27, "PBEsol": 0.25, "RPBE": 0.24, "optB86b-vdW": 0.24}, "activation energy at a fixed concentration of vacancies, eV": {"r²SCAN": 2.13, "PBEsol": 2.27, "RPBE": 2.01, "optB86b-vdW": 2.1}, "r²SCAN binding energy of a pair 5.17 Å apart, partly with the quicker settings, eV": 0.13, "the path's highest hop that moves the guest": {"in which": "the guest moves 3.18 Å", "its top over the lowest pair, eV": {"r²SCAN": 1.93, "PBEsol": 1.96, "RPBE": 1.74, "optB86b-vdW": 1.83}}, "directions": "That barrier is for travel in all three dimensions.", "agreement": "r²SCAN, PBEsol, RPBE and optB86b-vdW put the migration barrier from 2.25 to 2.52 eV, a spread of 11% of r²SCAN's value."}, "rates": {"about": "Each is log₁₀ of a rate in s⁻¹, as ν exp(−E/kT) with that functional's energy. ν is 3.6 THz, the frequency in a sine-shaped well of the limiting hop's r²SCAN height, length and mass. That leaves out the entropy and the number of equivalent hops, which can add two or more decades, and an error of 0.1 eV is 0.75 decades at 400 °C.", "one pair's passages over the highest saddle": {"100 °C": {"r²SCAN": -19.8, "PBEsol": -21.5, "RPBE": -17.9, "optB86b-vdW": -19.1}, "400 °C": {"r²SCAN": -5.4, "PBEsol": -6.3, "RPBE": -4.3, "optB86b-vdW": -5.0}, "800 °C": {"r²SCAN": 1.3, "PBEsol": 0.7, "RPBE": 2.0, "optB86b-vdW": 1.5}}}, "the lowest form, in r²SCAN": {"form": "The guest is on a site of Ru, 0.1 Å from its centre. Empty site: Ru (3.1 Å from the guest).", "guest's nearest atoms' distances, Å": {"Al": [2.66, 2.66, 2.66, 2.66, 2.74, 2.74, 2.74, 2.74], "Ru": [2.84, 2.87, 2.87, 2.87, 2.87]}, "guest's Bader charge, e": -0.39, "guest's Bader volume, Å³": 15.5, "guest's moment, μB": 0.0, "relaxation volume, Å³": 0.6, "atoms around the guest (x y z from it, Å)": "Al -1.56 -1.56 -1.48; Al 1.56 1.56 -1.48; Al 1.56 -1.56 -1.48; Al -1.56 1.56 -1.48; Al 1.55 -1.55 1.64; Al 1.55 1.55 1.64; Al -1.55 1.55 1.64; Al -1.55 -1.55 1.64; Ru 0.00 0.00 -2.84; Ru 0.00 2.87 0.11; Ru 0.00 -2.87 0.11; Ru -2.87 0.00 0.11; Ru 2.87 0.00 0.11"}, "the highest saddle, in r²SCAN": {"on a hop in which": "an atom of Ru moves 2.94 Å", "that atom's nearest atoms' distances, Å": {"Al": [2.37, 2.38, 2.38, 2.39]}, "guest's nearest atoms' distances, Å": {"Al": [2.68, 2.68, 2.69, 2.69, 2.69, 2.69, 2.7, 2.7], "Ru": [2.85, 2.85, 2.87, 2.94, 2.94, 3.39]}, "guest's Bader charge, e": -0.35, "guest's Bader volume, Å³": 15.1, "guest's moment, μB": 0.0, "relaxation volume, Å³": 4.1, "atoms around the guest (x y z from it, Å)": "Al 1.58 1.55 -1.51; Al -1.58 1.55 -1.51; Al 1.55 -1.58 -1.53; Al -1.55 -1.58 -1.53; Al -1.71 1.52 1.41; Al 1.71 1.52 1.41; Al 1.55 -1.52 1.61; Al -1.55 -1.52 1.61; Ru 0.00 2.85 0.09; Ru 0.00 -2.85 0.07; Ru 0.00 0.00 -2.87; Ru 2.94 -0.05 0.01; Ru -2.94 -0.05 0.01; Ru 0.00 1.44 3.07"}, "path": {"about": "Energies here are r²SCAN's with the quicker settings, over form A, which is the lowest with the final ones. These hops can be repeated without end, and each round advances the guest by 1.72 Å along [1 1 1] on average.", "forms": {"A": {"energy, eV": 0.0, "form": "The guest is on a site of Ru, 0.1 Å from its centre. Empty site: Ru (3.1 Å from the guest)."}, "B": {"energy, eV": 0.19, "form": "The guest is on a site of Ru, 0.01 Å from its centre. Empty site: Ru (4.2 Å from the guest)."}}, "hops": [{"from": "A", "to": "B", "in which": "an atom of Ru moves 2.94 Å", "top, eV": 2.32}, {"from": "B", "to": "A", "in which": "an atom of Ru moves 2.94 Å", "top, eV": 2.32}, {"from": "A", "to": "A", "in which": "the guest moves 3.18 Å", "top, eV": 1.92}]}, "notes_on_the_results": {"doubts": ["A host atom's hop limits the path, and atoms can take wrong sites well under its top. Cycles with two host atoms on wrong sites weren't tried, so the barrier is an upper bound."]}, "run_times": ["r²SCAN relaxation of the perfect supercell, in our DFT code (108 atoms): 33 s on 16 vCPUs (AMD EPYC).", "r²SCAN single points at the full cutoff, on the fine mesh with a search for lower electronic states, and on the coarse mesh, in our DFT code, 6 runs (107 to 108 atoms): 821 to 1,432 s each on 16 vCPUs (AMD EPYC).", "single points in PBEsol, RPBE, optB86b-vdW, in our DFT code, 4 runs (107 to 108 atoms): 70 to 453 s each on 8 vCPUs (AMD EPYC).", "relaxations of a reference crystal or molecule in each functional, in our DFT code, 8 runs (1 to 2 atoms): 5 to 14 s each on 8 vCPUs (AMD EPYC).", "a search for forms and paths with the learned potential PET-MAD-S 1.6, which only proposes structures (107 atoms): 582 s on 8 vCPUs (AMD EPYC).", "a stretch of the search for the lowest path, which is many r²SCAN relaxations and elastic bands, in our DFT code (107 atoms): 584 s on 16 vCPUs (AMD EPYC).", "a search for single sites' forms with the learned potential PET-MAD-S 1.6, which only proposes structures, 2 runs (107 to 108 atoms): 65 to 161 s each on 4 vCPUs (AMD EPYC).", "r²SCAN relaxations of one site, in our DFT code, 2 runs (107 to 108 atoms): 38 to 70 s each on 8 vCPUs (AMD EPYC)."]}